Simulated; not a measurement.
{"formula": "RbInIBr", "space_group": "P4/mmm", "property": "band gap", "method": {"name": "HSE06, without phonons or spin–orbit coupling, but for the values that name the coupling", "program": "dft", "known_error": "In our tests on 31 oxides and halides of Zn, Cd, Ga, In, Ge, Sn or Sb, HSE06's gap was nearly always narrower than the measured one, by 0.55 eV on average."}, "notes": ["The change that spin–orbit coupling makes to the gap is from HSE06 made self-consistent with it."], "structure": {"cell": {"a": 4.935, "c": 6.836}, "sites": [["Rb", "1a", 0, 0, 0], ["In", "1d", 0.5, 0.5, 0.5], ["I", "1c", 0.5, 0.5, 0], ["Br", "1b", 0, 0, 0.5]], "relaxed_in": "r²SCAN+rVV10", "starting_structure": "a calculated one from the Alexandria database"}, "values": {"band_gap_eV": 2.27, "gap_type": "direct", "valence_top_at": "R", "conduction_bottom_at": "R", "least_direct_gap_eV": 2.27, "band_gap_with_spin_orbit_eV": 2.22, "least_direct_gap_with_spin_orbit_eV": 2.22}, "ground_state": {"method": "r²SCAN+rVV10", "program": "dft", "energy_above_hull_meV_per_atom": 87, "band_gap_eV": 1.85, "band_gap_with_spin_orbit_eV": 1.8, "magnetic_order": "none"}, "run_times": {"this_property": ["HSE06 single point, 2 runs (4 atoms): 8 s (32 k-points) and 10 s (64 k-points) on 16 vCPUs (Intel Xeon).", "HSE06+SOC single point (4 atoms, 32 k-points): 14 s on 16 vCPUs (AMD EPYC).", "Together these used 8.5 vCPU-minutes."]}}